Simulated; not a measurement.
{"formula": "TlReO2F4", "space_group": "P-42_1m", "property": "spin–orbit splittings at the band edges", "method": {"name": "r²SCAN with spin–orbit coupling", "program": "dft", "known_error": "In our tests on 11 semiconductors with no atom heavier than tellurium, r²SCAN's split-off energies were typically 5% under the measured ones (in Carrier and Wei, arXiv:cond-mat/0403409), while its gaps are usually too narrow, and its spin splittings have had only one test against measurement (Sakano et al., arXiv:1205.3005)."}, "notes": ["The bands, and so the gap, were made self-consistent with spin–orbit coupling, with no atom moved.", "Coordinates of k are in the reciprocal axes of the conventional cell.", "The remaining notes are on the crystal's structure and ground state.", "The gap of a halide in r²SCAN+rVV10 is typically 25 to 35% too narrow, by our tests.", "With spin–orbit coupling a gap in r²SCAN+rVV10 is usually too narrow, so it needn't be nearer the real one than the gap without."], "structure": {"cell": {"a": 5.24, "c": 10.127}, "sites": [["Tl", "2c", 0, 0.5, 0.0903], ["Re", "2c", 0, 0.5, 0.6778], ["O", "4e", 0.1786, 0.6786, 0.5752], ["F", "4e", 0.1664, 0.6664, 0.8358], ["F", "4e", 0.251, 0.751, 0.2896]], "relaxed_in": "r²SCAN+rVV10", "starting_structure": "a guess, made by putting other elements into another crystal's structure, and relaxing or resizing it with learned potentials"}, "values": {"r²SCAN_gap_without_the_coupling_eV": 2.99, "r²SCAN_gap_with_the_coupling_eV": 2.89, "valence_top_at": "near k = (0.29, 0, 0.5)", "conduction_bottom_at": "near k = (0.38, 0.38, 0.5)", "valence_spin_splitting_meV": 5, "conduction_spin_splitting_meV": 47}, "ground_state": {"method": "r²SCAN+rVV10", "program": "dft", "energy_above_hull_meV_per_atom": 23, "magnetic_order": "none"}, "notes_on_the_results": {"notes": ["Without the coupling, neither edge is a threefold level that lies clear of the other bands, so no split-off energy is given.", "Spins at the valence edge: the band's two branches lie 4.6 meV apart. The edge is a valley away from the k-points at which time reversal makes them meet, so it has no linear coefficient.", "Spins at the conduction edge: the band's two branches lie 47 meV apart. The edge is a valley away from the k-points at which time reversal makes them meet, so it has no linear coefficient."]}, "run_times": {"this_property": ["r²SCAN single point, 2 runs (16 atoms): 7 s (36 k-points) and 19 s (150 k-points) on 4 vCPUs.", "r²SCAN single point with band energies, 3 runs (16 atoms, 36 k-points): from 10 s (bands at 15 k-points) to 33 s (bands at 45 k-points) on 4 vCPUs, summing to 59 s.", "r²SCAN+SOC single point with band energies (16 atoms, 36 k-points, with a search for the band edges over many further k-points): 36 s on 16 vCPUs (AMD EPYC).", "Together these used 15 vCPU-minutes."]}}